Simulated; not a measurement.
{"formula": "Sc4Zr", "space_group": "Cmmm", "property": "a calculation that gave no result", "of": {"calculation": "a calculation of field gradients", "settings": {"element": "Sc", "spin_orbit": false}}, "method": {"name": "a calculation of field gradients, for the crystal as relaxed in r²SCAN", "program": "dft"}, "notes": ["The remaining notes are on the crystal's structure and ground state.", "r²SCAN can give a metal moments that are too large, or that the real one lacks, and can choose the wrong order."], "caution": "The crystal's structure or ground state is in some doubt; see the notes after the results.", "structure": {"cell": {"a": 4.99, "b": 15.282, "c": 3.203}, "sites": [["Sc", "4i", 0, 0.1993, 0], ["Sc", "4j", 0, 0.395, 0.5], ["Zr", "2a", 0, 0, 0]], "relaxed_in": "r²SCAN", "starting_structure": "a calculated one from the Alexandria database"}, "ground_state": {"method": "r²SCAN", "program": "dft", "energy_above_hull_meV_per_atom": 77, "magnetic_order": "antiferromagnetic"}, "notes_on_the_results": {"notes": ["The electrons settled in another state when they were calculated again.", "The remaining notes are on the crystal's structure and ground state.", "In its magnetic order, a distortion shifts atoms by up to 0.01 Å, which is averaged out in the structure that is given."]}, "run_times": {"this_calculation": ["r²SCAN single point with electric field gradients, 4 runs (10 atoms, spin-polarised): from 4.4 min (810 k-points) to 14 min (1,764 k-points) on 16 vCPUs (Intel Xeon), summing to 30 min."]}}